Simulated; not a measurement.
{"formula": "K3AgCr2O8", "space_group": "P-3m1", "property": "lattice thermal conductivity", "of": {"temperature_K": 300}, "method": {"name": "harmonic phonons by finite displacements in r²SCAN", "program": "Our DFT code for the forces and phonopy 4.13 for the interpolation, with our own scripts for the force constants and sums", "known_error": "In our tests of r²SCAN, 11 of 136 crystals with a measured structure had an imaginary mode, and in 7 crystals whose lowest mode was at 20i to 73i cm⁻¹, VASP's lay within 9 cm⁻¹ of it."}, "notes": ["The remaining notes are on the crystal's structure and ground state.", "The gap in r²SCAN is typically 20 to 30% too narrow, by our tests."], "caution": "Some of these results are doubtful; see the notes after them.", "structure": {"cell": {"a": 5.814, "c": 7.528}, "sites": [["K", "1a", 0, 0, 0], ["K", "2d", "1/3", "2/3", 0.341], ["Ag", "1b", 0, 0, 0.5], ["Cr", "2d", "1/3", "2/3", 0.7815], ["O", "2d", "1/3", "2/3", 0.9966], ["O", "6i", 0.1797, 0.8203, 0.7038]], "relaxed_in": "r²SCAN", "starting_structure": "a calculated one, made by putting other elements into a structure from the Materials Project or the Crystallography Open Database and relaxing it with the learned potential PET-OMat"}, "values": {"conductivity_W_per_m_K": null}, "ground_state": {"method": "r²SCAN", "program": "our DFT code", "energy_above_hull_meV_per_atom": 0, "magnetic_order": "none"}, "notes_on_the_results": {"notes": ["No conductivity was calculated, since the Boltzmann equation needs every phonon to be real.", "There are imaginary modes at 2 of the 4 wavevectors that were calculated. The lowest calculated mode is 39i cm⁻¹ at A. It has 59% of its kinetic energy on O and 37% on K. K moves furthest. So the crystal would distort at 0 K, unless zero-point motion prevents it. Heat can make such a structure stable, which harmonic phonons can't show."]}, "run_times": {"this_property": ["Our DFT code, r²SCAN single point (14 atoms, 144 k-points): 12 s on 4 vCPUs (Intel Xeon).", "Our DFT code, r²SCAN single point, 48 runs: from 12 s (14 atoms, 144 k-points) to 51 s (28 atoms, 72 k-points) on 16 vCPUs (Intel Xeon), summing to 24 min.", "Our DFT code, r²SCAN DFPT permittivity and Born charges with their ground state (14 atoms, 100 k-points, further k-points of its own for the field's response): 11 s on 16 vCPUs (Intel Xeon).", "phonopy, phonon spectrum and thermal properties from given force constants (14 atoms): 2 s on 4 vCPUs (AMD EPYC).", "phonopy, phonon density of states from given force constants (14 atoms): 2 s on 4 vCPUs (AMD EPYC).", "Together these used 6.4 vCPU-hours."]}}